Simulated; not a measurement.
{"formula": "Zr5CoZn4", "space_group": "P4/mmm", "property": "electric field gradients and quadrupole couplings", "method": {"name": "r²SCAN", "program": "dft", "known_error": "In our tests on 74 crystals, none a known magnet or with a U, 83 quadrupole couplings lay typically 10% from the measured ones, but small ones can be far off, and in four salts with nearly degenerate d orbitals Fe's Mössbauer splittings were mostly 1.6 to 3 times too large."}, "notes": ["The gradients are for atoms at rest. Vzz is the tensor's principal value of largest size. A coupling is the size of eQVzz/h, for the isotope's tabulated quadrupole moment Q (Stone, IAEA, INDC(NDS)-0833, 2021). A site's number counts its element's sites in the structure's order.", "The gradients are those of the magnetic state, whose order, uneven filling of the orbitals or slight distortion can give a site a gradient or an asymmetry that the structure's symmetry forbids. Where it makes a site's atoms differ, the largest is given. An NQR line leaves out the hyperfine field of that order, which would split it.", "The remaining notes are on the crystal's structure and ground state.", "r²SCAN puts the magnetic metals Cr, Fe and Co too low in energy beside many of their compounds, so one that has been made can seem unstable, most of all where that element is among its competing phases.", "r²SCAN can give a metal moments that are too large, or that the real one lacks, and can choose the wrong order."], "caution": "The crystal's structure or ground state is in some doubt; see the notes after the results.", "values": {"sites": {"Zr1": {"Vzz_1e21_V_per_m2": -0.52, "asymmetry": 0.0, "isotope": "91Zr", "quadrupole_coupling_size_MHz": 2.2, "highest_NQR_line_MHz": 0.661}, "Zr2": {"Vzz_1e21_V_per_m2": -0.4, "asymmetry": 0.0, "isotope": "91Zr", "quadrupole_coupling_size_MHz": 1.71, "highest_NQR_line_MHz": 0.514}, "Zr3": {"Vzz_1e21_V_per_m2": 0.23, "asymmetry": 0.0, "isotope": "91Zr", "quadrupole_coupling_size_MHz": 0.974, "highest_NQR_line_MHz": 0.292}, "Co": {"Vzz_1e21_V_per_m2": -2.0, "asymmetry": 0.0, "Vzz_axis": "along c", "isotope": "59Co", "quadrupole_coupling_size_MHz": 20.3, "highest_NQR_line_MHz": 4.36}, "Zn1": {"Vzz_1e21_V_per_m2": 0.2, "asymmetry": 0.0, "isotope": "67Zn", "quadrupole_coupling_size_MHz": 0.598, "highest_NQR_line_MHz": 0.179}, "Zn2": {"Vzz_1e21_V_per_m2": -0.22, "asymmetry": 0.0, "isotope": "67Zn", "quadrupole_coupling_size_MHz": 0.639, "highest_NQR_line_MHz": 0.192}}}, "structure": {"cell": {"a": 3.289, "c": 16.639}, "sites": [["Zr", "1a", 0, 0, 0], ["Zr", "2g", 0, 0, 0.2027], ["Zr", "2g", 0, 0, 0.4056], ["Co", "1d", 0.5, 0.5, 0.5], ["Zn", "2h", 0.5, 0.5, 0.1012], ["Zn", "2h", 0.5, 0.5, 0.3044]], "relaxed_in": "r²SCAN", "starting_structure": "a calculated one from the Alexandria database"}, "ground_state": {"method": "r²SCAN", "program": "dft", "energy_above_hull_meV_per_atom": 10, "magnetic_order": "ferromagnetic", "kind_of_order_is_decided_in_this_method": false}, "notes_on_the_results": {"notes": ["By Löwdin's projections, Co's d orbitals hold 7.73 electrons, and dxy + dx²−y² − (dxz + dyz)/2 − dz² is −0.03, with z along the axis of Vzz. These counts move charge from anions to cations, so they compare only between sites with like neighbours, and to about 0.03 electron. A positive imbalance makes Vzz more positive, but uneven p orbitals, which aren't counted, often outweigh it.", "At Zr1, Zr2, Zr3, Zn1 and Zn2, a coarser mesh of k-points may change the gradient by up to a quarter, or by 0.04 × 10²¹ V/m² where it is small.", "The remaining notes are on the crystal's structure and ground state.", "The magnetic order is undecided, since the lowest states are too close to rank with confidence."]}, "run_times": {"this_property": ["r²SCAN single point with electric field gradients, 2 runs (10 atoms, spin-polarised): 41 s (1,024 k-points) and 78 s (2,352 k-points) on 16 vCPUs (AMD EPYC).", "r²SCAN single point (10 atoms, 484 k-points, spin-polarised): 75 s on 4 vCPUs (AMD EPYC).", "Together these used 37 vCPU-minutes."]}}